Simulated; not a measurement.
{"formula": "RbSrCl3", "space_group": "Pm-3m", "property": "band gap", "method": {"name": "HSE06, without phonons or spin–orbit coupling, but for the values that name the coupling", "program": "dft"}, "caution": "The crystal's structure or ground state is in some doubt; see the notes after the results.", "values": {"band_gap_eV": 6.0, "gap_type": "indirect", "valence_top_at": "R", "conduction_bottom_at": "Γ", "least_direct_gap_eV": 6.22, "least_direct_gap_at": "Γ", "band_gap_with_spin_orbit_eV": 5.98}, "structure": {"cell": {"a": 5.606}, "sites": [["Rb", "1a", 0, 0, 0], ["Sr", "1b", 0.5, 0.5, 0.5], ["Cl", "3c", 0, 0.5, 0.5]], "relaxed_in": "r²SCAN+rVV10", "starting_structure": "a calculated one from the Materials Cloud three-dimensional crystals database, as copied in the data set Massive Atomic Diversity"}, "ground_state": {"method": "r²SCAN+rVV10", "program": "dft", "energy_above_hull_meV_per_atom": 96, "band_gap_eV": 5.3, "magnetic_order": "none"}, "notes_on_the_results": {"notes": ["The gap with spin–orbit coupling is HSE06's, less the 0.02 eV that the coupling takes from the gap in r²SCAN on this structure.", "The remaining notes are on the crystal's structure and ground state.", "Another structure of this formula, one built by analogy with a form of RbSrI₃, in space group Cmcm, lies 67 meV per atom below the crystal."], "on_the_method": {"known_error": "In our tests on ten ionic halides to which it gave 4 to 6 eV, HSE06 was 1.1 to 2.6 eV narrower than the measured band gap."}}, "run_times": {"this_property": ["HSE06 single point (5 atoms, 32 k-points): 4 s on 16 vCPUs (AMD EPYC).", "r²SCAN single point, 2 runs (5 atoms): 6 s (54 k-points) and 7 s (256 k-points) on 4 vCPUs (AMD EPYC).", "r²SCAN single point with band energies, 2 runs (5 atoms, 54 k-points): 7 s (bands at 10 k-points) and 10 s (bands at 36 k-points) on 4 vCPUs (AMD EPYC).", "r²SCAN+SOC single point with band energies (5 atoms, 54 k-points, with a search for the band edges over many further k-points): 5 s on 16 vCPUs (AMD EPYC).", "Together these used 4.4 vCPU-minutes.", "Of these, the runs added for a study of the band edges with spin–orbit coupling (methods run: r²SCAN, r²SCAN+SOC) used 3.3 vCPU-minutes.", "A calculation may also rest on runs that weren't added for it."]}}